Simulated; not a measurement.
{"formula": "Y5In4Ga", "space_group": "P4/mmm", "property": "Bader charges", "method": {"name": "r²SCAN, with Bader's analysis of the density", "program": "our DFT code", "known_error": "In our tests on over 100 crystals, our DFT code's and VASP's mean charges of an element differed by 0.01 e in the median, and by about 0.3 e at most, in perchlorates, where our DFT code's match a calculation with all the electrons."}, "notes": ["A Bader charge is not an oxidation state: in a salt it's usually smaller, and in an alloy it also counts how the atoms share the space.", "Our own script averages the atoms' charges, and gives any maximum of the density on a bond between two like atoms of a non-metal or metalloid to those atoms.", "Electrons between the atoms, as in an electride, count as an atom's unless the density has a maximum there."], "caution": "The crystal's structure or ground state is in some doubt; see the notes after the results.", "structure": {"cell": {"a": 3.659, "c": 19.197}, "sites": [["Y", "1a", 0, 0, 0], ["Y", "2g", 0, 0, 0.2059], ["Y", "2g", 0, 0, 0.4093], ["In", "2h", 0.5, 0.5, 0.103], ["In", "2h", 0.5, 0.5, 0.3074], ["Ga", "1d", 0.5, 0.5, 0.5]], "relaxed_in": "r²SCAN", "starting_structure": "a calculated one from the Alexandria database"}, "values": {"mean_charges_e": {"Y": 1.4, "In": -1.38, "Ga": -1.5}, "mean_basin_volumes_Å3": {"Y": 18.3, "In": 33.9, "Ga": 29.5}}, "ground_state": {"method": "r²SCAN", "program": "our DFT code", "energy_above_hull_meV_per_atom": 42, "magnetic_order": "none"}, "notes_on_the_results": {"notes": ["The remaining notes are on the crystal's structure and ground state.", "Started from a learned potential's guess instead, DFT relaxes the crystal into another form, with space group P4/mmm and 25.58 Å³ per atom, which is 5 meV per atom lower, and which the energy above the hull doesn't count."]}, "run_times": {"this_property": ["Our DFT code, r²SCAN single point with Bader charges (10 atoms, 392 k-points): 24 s on 4 vCPUs (AMD EPYC)."]}}